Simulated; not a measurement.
{"step": "CHNH2* → CHNH* + H*", "face": "Al₃Ti(110)", "about": "Part of a network of reactions for the thermal atomic layer deposition of Al3Ti on itself. The slab was cut from the crystal at rev-vdW-DF2's lattice (a = 3.833, c = 8.610 Å), and is 8.1 Å thick, with its lowest 57% of atoms held and Al outermost. In rev-vdW-DF2 it had the lowest surface energy of 23 endings of 9 low-index faces that aren't polar, each in its smallest cell, at chemical potentials midway between those of the film's equilibria with its two neighbouring solids. In rev-vdW-DF2's tests of this slab with Cl, CO and an adatom, a finer k-mesh than the energies' moved an energy of adsorption by up to 0.03 eV (1.9%), a wider cell (where the site was the same) by 0.007 eV (0.5%), and more held layers by 0.07 eV (4.5%), where the percentages are of those energies' mean size.", "method": "Plane-wave PAW DFT in our DFT code. rev-vdW-DF2 made the structures and vibrations, from starts that learned potentials proposed, and r²SCAN+rVV10, optB88-vdW and RPBE are single points on those structures. optB88-vdW is close kin to rev-vdW-DF2, so their agreement shows little, and RPBE has no dispersion, so it binds large fragments too weakly. A star marks what is adsorbed. Each fragment is alone in its cell on a clean face, where a film that grows is crowded and rough. Energies are electronic, with no zero-point energy unless they say so. The slab is Al66Ti18, with its lowest 48 atoms held, in a cell of 1.40 nm² by 25 Å, with a dipole correction. Its k-mesh is 2×2 shifted for structures and 3×3 shifted for energies, which are extrapolated from a Gaussian smearing of 0.2 eV. Each energy had a search for lower electronic states. rev-vdW-DF2's also tested for a magnet, and the other methods have spin only where it found one. Wavenumbers are with the slab held still, so by the reduced mass the stretch of a bond to one of its atoms is too low, by up to about half where that atom is much the lighter. Reactants and products are each at their lowest found, and apart, from runs that aren't among those timed here. Atoms count as bonded within 1.22 times the sum of their covalent radii plus 0.1 Å, and hollows of different stacking aren't told apart.", "search": "The learned potential PET-MAD began 18 scans and 40 guesses with the bonds half made, and refined the lowest, which it also tried at 24 other places. Another learned potential climbed from 32 copies of the lowest tops. DFT tried 3 of the lowest paths, and a lower one may exist. Moves between sites and conformers are taken to be faster than the step. One calculator jumped between all these structures, which is the likely cause of any warning on its trajectory's energy.", "known_errors": ["Against 15 barriers of small molecules on Ru, Rh, Ir and NiAl, derived from measurements (three are those of functionals that match molecular beams, one of them RPBE), the mean absolute error was 0.41 eV (46% of the mean size) in rev-vdW-DF2, 0.50 (55%) in r²SCAN+rVV10, 0.35 (39%) in optB88-vdW and 0.16 (18%) in RPBE. On average rev-vdW-DF2 put the 7 from the gas 0.56 eV (77%) too low, the 5 splittings on the surface 0.29 eV (31%) too low and the 3 recombinations 0.28 eV (22%) too high. In rev-vdW-DF2, 29 differences between them of over 0.2 eV (0.87 on average) were 58% off, and 86% had the right sign. So rev-vdW-DF2 missed our pass mark (0.2 eV and 25%, with differences under 50% off and 85% right in sign). RPBE met it. Trends between faces are barely tested. No measured case had a halogen, a precursor or a large ligand, or was on Mo or a silicide.", "A random 162 steps were searched again on PET-MAD alone, about three times as hard and from another seed. In rev-vdW-DF2 its top was over 0.1 eV lower (about 14% of a typical barrier) in 24, and that much higher in 11. Only 10 of the lower ones were converged saddles that lead to the products, and those were at most 0.5 eV lower.", "As a test of the program alone, VASP made r²SCAN+rVV10 single points on the same structures for 1099 steps of smaller fragments without spin. Its barriers differed from our DFT code's by a mean 0.004 eV (0.6% of their mean size), and by at most 0.03."], "outcome": "The top is a saddle that was converged on DFT's forces, with a negative curvature along its mode. DFT relaxations from its two sides gave the structures before and after it. Those could stop at 0.05 eV/Å, so either may be a shelf and no true minimum.", "top_above_the_reactants_eV": {"rev-vdW-DF2": 0.89, "r²SCAN+rVV10": 0.99, "optB88-vdW": 0.92, "RPBE": 1.05, "range": "0.16 eV, 17% of their mean size (0.10 eV without RPBE)"}, "reaction_energy_eV": {"rev-vdW-DF2": -0.3, "r²SCAN+rVV10": -0.23, "optB88-vdW": -0.32, "RPBE": -0.08, "range": "0.24 eV, 103% of their mean size (0.09 eV without RPBE)", "signs": "agree"}, "rates": {"about": "By transition-state theory, at kT/h over the highest in free energy of the top and the two sides, with no tunnelling, diffusion or count of equivalent paths. Where two fragments meet, a constant is per site, and is to be multiplied by both coverages. The adsorbate's atoms vibrate harmonically on a rigid slab, with imaginary modes and those under 50 cm⁻¹ raised to that, which understates the entropy of what is loosely bound.", "°C": [200, 300, 400], "forward": {"rev-vdW-DF2_zero_point_change_to_the_top_eV": -0.16, "rev-vdW-DF2_prefactor_over_the_top_at_300_°C_per_s": "3.9e+12", "log10_rate_constant_per_s": {"rev-vdW-DF2": [4.8, 6.2, 7.1], "r²SCAN+rVV10": [3.7, 5.3, 6.4], "optB88-vdW": [4.4, 5.8, 6.9], "RPBE": [3.0, 4.7, 5.9], "range": [1.8, 1.5, 1.2], "range_without_RPBE": [1.1, 0.9, 0.7]}}, "backward": {"rev-vdW-DF2_zero_point_change_to_the_top_eV": -0.02, "rev-vdW-DF2_prefactor_over_the_top_at_300_°C_per_s": "8.4e+12", "log10_rate_constant_per_s": {"rev-vdW-DF2": [0.4, 2.7, 4.2], "r²SCAN+rVV10": [0.1, 2.4, 4.0], "optB88-vdW": [-0.1, 2.2, 3.8], "RPBE": [1.1, 3.2, 4.7], "range": [1.2, 1.0, 0.9], "range_without_RPBE": [0.5, 0.5, 0.4]}}}, "in_rev-vdW-DF2": {"apart": {"CHNH2*": "C to 2 Al and 1 Ti; N to 1 Al", "CHNH*": "C to 1 Al and 1 Ti; N to 1 Al and 1 Ti", "H*": "H to 2 Al and 1 Ti"}, "along_the_path": {"before": {"eV_against_the_top_on_the_structures_mesh": -0.93, "parting_N3–H4_Å": 1.03, "bonded": "C to 2 Al and 1 Ti; N to 1 Al"}, "top": {"eV_against_the_top_on_the_structures_mesh": 0.0, "parting_N3–H4_Å": 1.23, "bonded": "C to 1 Al and 1 Ti; N to 1 Al and 1 Ti; H to 1 Ti"}, "after": {"eV_against_the_top_on_the_structures_mesh": -1.04, "parting_N3–H4_Å": 2.33, "bonded": "C to 1 Al and 1 Ti; N to 1 Al and 1 Ti; H to 2 Al and 1 Ti"}}, "at_the_top": {"bonds_to_the_slab_Å": {"C1–Al(s)": [1.94], "C1–Ti(s)": [2.37], "N3–Al(s)": [1.98], "N3–Ti(s)": [2.43], "H4–Ti(s)": [2.01]}, "own_bonds_Å": {"C1–H2": 1.1, "C1–N3": 1.44, "N3–H4": 1.23, "N3–H5": 1.03}, "bader_charge_e": -1.58, "bader_charges_e": {"C1": -0.68, "H2": 0.01, "N3": -1.3, "H4": 0.01, "H5": 0.38}, "work_function_eV": {"clean": 4.3, "with_it": 3.95}, "d_band_centre_of_the_bonded_atoms_when_clean_eV": 1.23, "largest_move_of_a_slab_atom_Å": 0.36, "wavenumbers_cm-1": "657i 204 259 397 454 526 692 730 1004 1030 1150 1255 1550 2989 3258", "structure_Å": "C1 0.00 0.00 1.00; H2 0.52 -0.65 1.72; N3 -1.44 -0.04 1.12; H4 -1.89 -1.05 0.60; H5 -1.80 -0.28 2.06; Ti(s) -0.76 -0.89 -1.06; Al(s) 0.77 1.55 0.14; Al(s) -2.22 1.44 0.06"}}, "run_times": ["a search for a fragment's poses with the learned potential PET-MAD (89 atoms): 235 s on 16 vCPUs (AMD EPYC).", "a search for a step's saddles with the learned potential PET-MAD (89 atoms): 766 s on 16 vCPUs (AMD EPYC).", "rev-vdW-DF2 search for a saddle and its ends in our DFT code, with the learned potential PET-MAD choosing the steps (89 atoms): 524 s on 16 vCPUs (AMD EPYC).", "rev-vdW-DF2 relaxation of a slab in our DFT code (84 atoms): 22 s on 16 vCPUs (AMD EPYC).", "rev-vdW-DF2 single point on a slab in our DFT code, with a search for lower electronic states, 3 runs (84 to 89 atoms): 16 to 267 s each on 16 vCPUs (AMD EPYC).", "r²SCAN+rVV10 single point on a slab in our DFT code, with a search for lower electronic states, 2 runs (84 to 89 atoms): 87 to 159 s each on 16 vCPUs (AMD EPYC).", "optB88-vdW single point on a slab in our DFT code, with a search for lower electronic states, 2 runs (84 to 89 atoms): 23 to 57 s each on 16 vCPUs (AMD EPYC).", "RPBE single point on a slab in our DFT code, with a search for lower electronic states, 2 runs (84 to 89 atoms): 21 to 42 s each on 16 vCPUs (AMD EPYC, Intel Xeon).", "searches for saddles and their ends with a learned potential, and not DFT (89 atoms): 19 s on one shared H100.", "rev-vdW-DF2 force constants of an adsorbate by finite differences in our DFT code (89 atoms): 383 s on 16 vCPUs (AMD EPYC)."]}